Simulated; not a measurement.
{"formula": "Zn2TeSe", "space_group": "I-42d", "property": "point defect", "of": {"defect": "Te vacancy"}, "method": {"name": "DD-RSH-CAM supercell at one k-point, with the atoms held where r²SCAN+rVV10 left them after a search in PBEsol, and corrected for its size", "program": "VASP 6.6.1, with our DFT code for the band gap and the permittivities, and pydefect 0.10.1 for the correction", "known_error": "Seven anion vacancies' levels were 0.2 eV from measured ones on average."}, "notes": ["Charges from +2 to −2 were calculated, in a supercell of 48 atoms whose images lie 11.0 Å apart. There, at one mean-value k-point, away from Γ, VASP relaxed 14 defect structures with PBEsol, and then, with r²SCAN+rVV10, the best at each charge that the defect held. A relaxation stops, often at its first step in the second functional, once it is predicted to gain under 4 meV more in the first or 8 meV in the second, and that gain is counted. One that runs out of steps may have up to 50 meV left. The size correction (after Kumagai and Oba) uses a static permittivity of 10.0.", "Only the nearest neighbours are listed, so longer bonds may be left out.", "The remaining notes are on the crystal's structure and ground state.", "The gap in r²SCAN+rVV10 is typically 20 to 30% too narrow, by our tests.", "With spin–orbit coupling a gap in r²SCAN+rVV10 is usually too narrow, so it needn't be nearer the real one than the gap without."], "values": {"host_band_gap_eV": 2.8, "stable_charges": [2, 0, -2], "transition_levels": [{"charges": "+2/0", "above_valence_band_eV": 1.36, "below_conduction_band_eV": 1.44}, {"charges": "0/-2", "above_valence_band_eV": 2.15, "below_conduction_band_eV": 0.65}]}, "structure": {"cell": {"a": 5.861, "c": 11.712}, "sites": [["Zn", "8d", 0.274, 0.25, 0.125], ["Te", "4a", 0, 0, 0], ["Se", "4b", 0, 0, 0.5]], "relaxed_in": "r²SCAN+rVV10", "starting_structure": "a calculated one from the Alexandria database"}, "ground_state": {"method": "r²SCAN+rVV10", "program": "our DFT code", "energy_above_hull_meV_per_atom": 14, "magnetic_order": "none"}, "notes_on_the_results": {"notes": ["VASP then ran DD-RSH-CAM on five of the defect's structures and on the perfect cell, with the atoms held. Those are the states that were stable in r²SCAN or might become so, and the hybrid hasn't tested any other charge. The valence-band top is the perfect cell's highest level, moved by r²SCAN's step from its k-point to the true top, and the gap of 2.8 eV is DD-RSH-CAM's by our DFT code. These values leave out spin–orbit coupling, which narrows the ground state's gap by 0.19 eV. DD-RSH-CAM's share of exact exchange falls from 100% at short range to 14% at long range, which is the inverse of the crystal's electronic permittivity, and is half way between at 0.4 Å.", "As the Fermi level rises through the gap, the defect's charge goes from +2 to 0, then −2. (+2/0) lies 1.36 eV above the valence-band top and 1.44 eV below the conduction-band bottom. It takes more than one electron at once (negative U), and there the charge +1 lies 0.43 eV higher. (0/−2) lies 2.15 eV above the valence-band top and 0.65 eV below the conduction-band bottom. It takes more than one electron at once (negative U), and there the charge −1 lies 0.19 eV higher.", "Counting from the valence-band top, the study from r²SCAN+rVV10's energies, in HSE06's gap of 2.3 eV, has (+2/0) at 1.00 eV; (0/−2) at 1.69 eV. That puts (+2/0) 1.28 eV and (0/−2) 0.59 eV below HSE06's conduction-band bottom.", "At a charge of +2, its 4 nearest Zn (at first 2.62 Å away) move about 0.55 Å outwards. At a charge of 0, one Zn atom nearby moves 1.1 Å towards the site, and then has 1 Zn at 2.47 Å, 1 Se at 2.57 Å and 1 Te at 2.73 Å, while one other Zn atom moves 0.7 Å towards the site. At a charge of −2, one Zn atom nearby moves 1.4 Å, and then has 1 Zn at 2.41 Å, 1 Se at 2.60 Å and 1 Te at 2.73 Å, while one other Zn atom moves 1.4 Å towards the site.", "The remaining notes are on the crystal's structure and ground state.", "An estimate puts this formula's other structure higher. It rests on a stored DFT result in our DFT code's r²SCAN, shifted by a fit to the scale of our DFT code's r²SCAN+rVV10. Only the shift depends on a structure that a learned potential relaxed."]}, "run_times": {"this_property": ["Our DFT code, r²SCAN DFPT permittivity and Born charges with their ground state (8 atoms, 75 k-points, 7×7×7 k-mesh for the density and further k-points of its own for the field's response): 4.2 min on 4 vCPUs (Intel Xeon).", "Our DFT code, RPA@r²SCAN dielectric matrix at one q-point with its ground state (8 atoms, 4 k-points, 839 empty bands, 150 eV screening cutoff): 11 s on 16 vCPUs (AMD EPYC).", "Our DFT code, DD-RSH-CAM single point (8 atoms, 75 k-points): 46 s on 16 vCPUs (AMD EPYC).", "Our DFT code, DD-RSH-CAM's screened stand-in single point with band energies (8 atoms, 75 k-points, bands at 1 k-point): 51 s on 16 vCPUs (AMD EPYC).", "Our DFT code, r²SCAN single point, 2 runs (8 atoms): 8 s (75 k-points) and 12 s (200 k-points) on 4 vCPUs (AMD EPYC).", "Our DFT code, r²SCAN single point with band energies, 3 runs (8 atoms): from 9 s (75 k-points, bands at 13 k-points) to 35 s (75 k-points, bands at 49 k-points) on 4 vCPUs, summing to 61 s.", "Our DFT code, HSE06 single point with band energies (8 atoms, 75 k-points, bands at 1 k-point): 37 s on 16 vCPUs (AMD EPYC).", "Our DFT code, r²SCAN DFPT Γ-point phonons, permittivity and Born charges with their ground state (8 atoms, 75 k-points, 7×7×7 k-mesh for the density and further k-points of its own for the field's response): 44 s on 16 vCPUs (AMD EPYC).", "pydefect, finite-size charge corrections, 19 runs: 2 to 3 s each on 4 vCPUs, summing to 43 s.", "Its runs, timed or not, include those on the perfect crystal, and the semilocal search for the defect's structures."]}}